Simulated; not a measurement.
{"formula": "Sc5Pd6In", "space_group": "Immm", "property": "plasma frequency and Fermi velocity", "method": {"name": "r²SCAN", "program": "The DFT code and BoltzTraP2 26.3.1", "known_error": "In our tests on 28 metals, its plasma frequencies missed the measured ones by 13% in the median and were mostly too high, most of all in the magnets Fe and FeSn, at 1.7 and 2.6 times the measured."}, "notes": ["BoltzTraP2 interpolated the bands from 2800 irreducible k-points. The sums over the Fermi surface are at 300 K, without spin–orbit coupling. The plasma frequency is Drude's, unscreened. All electrons are taken to have one mean free path λ, which isn't calculated. Correlations that make electrons heavier are left out."], "structure": {"cell": {"a": 4.649, "b": 6.596, "c": 13.891}, "sites": [["Sc", "2a", 0, 0, 0], ["Sc", "4i", 0, 0, 0.3403], ["Sc", "4j", 0.5, 0, 0.1692], ["Pd", "4h", 0, 0.2688, 0.5], ["Pd", "8l", 0, 0.2425, 0.1714], ["In", "2d", 0.5, 0, 0.5]], "relaxed_in": "r²SCAN", "starting_structure": "a calculated one from the Alexandria database"}, "values": {"plasma_frequency_eV": 4.42, "rms_fermi_velocity_1e5_m_per_s": 4.83, "resistivity_times_mean_free_path_1e-16_ohm_m2": 13.0, "lowest_plasma_frequency_eV": 3.8, "highest_plasma_frequency_eV": 5.15, "resistivity_times_mean_free_path_along_best_axis_1e-16_ohm_m2": 9.99, "resistivity_times_mean_free_path_along_worst_axis_1e-16_ohm_m2": 16.4}, "ground_state": {"method": "r²SCAN", "program": "dft", "energy_above_hull_meV_per_atom": 7, "magnetic_order": "none"}, "notes_on_the_results": {"notes": ["The plasma frequency is 5.15 eV along b, 4.19 along a and 3.80 along c, with a root mean square of 4.42. On their own k-mesh, these sums have 0.57 states per eV and atom at the Fermi level.", "The resistivity times λ is 9.99 × 10⁻¹⁶ Ω m² along b, 14.2 along a and 16.4 along c, with a harmonic mean of 13.0."]}, "run_times": {"this_property": ["r²SCAN single point with band energies, 12 runs (12 atoms, 192 k-points): from 10 s (bands at 66 k-points) to 45 s (bands at 933 k-points) on 16 vCPUs (AMD EPYC), summing to 4.9 min.", "BoltzTraP2, band interpolation and Boltzmann transport, 5 runs (12 atoms, 8 bands): from 4 s (66 irreducible k-points) to 41 s (2,800 irreducible k-points) on 4 vCPUs (AMD EPYC), summing to 72 s.", "Together these used 83 vCPU-minutes."]}}